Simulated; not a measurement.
{"formula": "RbEuPO4", "space_group": "Pnma", "property": "magnetic ordering temperature, exchange couplings and magnons", "method": {"name": "r²SCAN+U (U = 5.4 eV on Eu) linear response, with a classical Monte Carlo", "program": "The DFT code and UppASD 6.0.2", "known_error": "It gave 0.5 to 2.9 times the measured one, and came within a quarter for none."}, "notes": ["These values belong to the calculated collinear order, which may well not be the real one, and another order would have others.", "The spins are turned slightly, with all the electrons free to relax, and the energy is mapped on E = −Σ J e·e over pairs of unit vectors, so a positive J favours parallel spins.", "The Curie–Weiss temperature is much rougher than an ordering temperature, and can have the wrong sign where couplings compete.", "A coupling's neighbours are the number of such pairs that an atom of its first site has, on average.", "With the same couplings, quantum spins S would have mean-field and Curie–Weiss temperatures (S + 1)/S times as large as these classical ones.", "The model leaves out the spins' dipolar energy, which matters where they order at a few kelvin.", "With a U the couplings and magnons may still be too strong. Classical spins order too low, which can hide that in the temperature.", "The remaining notes are on the crystal's structure and ground state.", "r²SCAN can make the volume of a compound of divalent Eu 5% too small.", "r²SCAN puts europium's filled 4f states too high, so the real gap may be much wider than r²SCAN's.", "r²SCAN can choose the wrong magnetic order, or give one to a crystal that really has none."], "caution": "The crystal's structure or ground state is in some doubt; see the notes after the results.", "structure": {"cell": {"a": 7.511, "b": 5.595, "c": 9.776}, "sites": [["Rb", "4c", 0.1483, 0.25, 0.0852], ["Eu", "4c", 0.0019, 0.25, 0.693], ["P", "4c", 0.2217, 0.25, 0.4151], ["O", "4c", 0.0168, 0.25, 0.4235], ["O", "4c", 0.2981, 0.25, 0.5628], ["O", "8d", 0.2161, 0.5226, 0.8383]], "relaxed_in": "r²SCAN", "starting_structure": "a calculated one from the Materials Project"}, "values": {"curie_temperature_K": 1.2, "mean_field_temperature_K": 1.7, "curie_weiss_temperature_K": 1.7, "model_keeps_the_order": true, "magnon_bandwidth_meV": 0.21, "spin_wave_stiffness_meV_Å2": 0.46, "exchange_stiffness_pJ_per_m": 0.01, "mean_spins_with_what_they_induce_μB": {"Eu": 7.0}, "chief_couplings": [{"pair": "Eu–Eu", "distance_Å": 3.92, "neighbours": 2, "J_meV": 0.12}, {"pair": "Eu–Eu", "distance_Å": 4.7, "neighbours": 2, "J_meV": 0.03}, {"pair": "Eu–Eu", "distance_Å": 5.59, "neighbours": 2, "J_meV": 0.03}]}, "ground_state": {"method": "r²SCAN", "program": "dft", "energy_above_hull_meV_per_atom": 0, "magnetic_order": "ferromagnetic", "kind_of_order_is_decided_in_this_method": false}, "notes_on_the_results": {"notes": ["Europium's couplings are weak, so they can be sensitive to the PAW data, to the U, and to the orbitals on which that acts, which here are orthogonalised pseudo-atomic ones.", "In this calculation it is an insulator.", "All of one atom's couplings add up to: Eu +0.43 meV. The model fades them out between 7 and 14 Å, and each sum is of the faded ones, though the chief couplings are given whole.", "In the model this order is stable against every small turn, so no spiral, canting or other order lies lower.", "The magnons are from linear spin-wave theory without anisotropy. Their stiffness is the geometric mean of three principal values that run from 0.33 to 0.63 meV Å².", "The response is on a k-mesh of 54 points, with a smearing of 0.05 eV.", "The remaining notes are on the crystal's structure and ground state.", "The magnetic order is undecided, since the lowest states are too close to rank with confidence.", "The gap depends on the order: in r²SCAN and on the same k-points, another state, with opposed spins and no net moment, has a gap that is 0.18 eV wider."]}, "run_times": {"this_property": ["r²SCAN+U single point (28 atoms, 54 k-points, spin-polarised, light settings): 13 s on 16 vCPUs (AMD EPYC).", "r²SCAN+U single point with exchange couplings (28 atoms, 54 k-points, spin-polarised): 16 min on 8 vCPUs (Intel Xeon).", "UppASD, classical Heisenberg Monte Carlo temperature scan with the model's ground state and spin waves (4 spins and 220 couplings per cell, supercells of some thousands of spins): 78 s on 2 vCPUs (AMD EPYC).", "Together these used 2.2 vCPU-hours."]}}